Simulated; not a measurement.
{"film": "amorphous In–Ga oxide (In:Ga = 3:1)", "defect": "an oxygen vacancy", "method": "Plane-wave PAW DFT in VASP 6.6.1, with the potentials In_d, Ga_d_GW, Zn, O and H, at 450 eV, in a periodic amorphous cell of about 72 metal atoms, made self-consistent at the one k-point (¼, ¼, ¼). Each run begins with a rough one in PBEsol, which in a charged cell gives a BRMIX warning, as it starts from neutral atoms. Every run is a single point at a structure that r²SCAN relaxed in our DFT code, in a cell that a learned potential had quenched. A defect's structure is a minimum from a search about one site. It needn't be the lowest there, nor its charge the stable one. The cell has one defect for about 100 O, and a uniform background cancels any charge. Its O are matched to the perfect film's by the least movement, which also names any vacant site, and a distance from the defect is from the nearest of that site and its H. r²SCAN and LAK are meta-GGAs, and HSE06 is a screened hybrid. A hyperfine coupling, as ESR or ENDOR sees it, is between the cell's one unpaired electron and a nucleus, with the atoms at rest, scalar relativity and no spin–orbit coupling. It has an isotropic (Fermi contact) part and a dipolar one, and its principal values include both. The core's polarisation is included for O, and left out for the metals. The nuclear g-factors are 5.586 for ¹H, −0.758 for ¹⁷O, 1.231 for ¹¹⁵In, 1.344 for ⁶⁹Ga and 0.350 for ⁶⁷Zn, from PySCF's table. An atom's spin is that within its own sphere, so the atoms' spins add up to less than one, and H's small sphere holds only about 37% of a neutral H atom's. The spread is the share of the atoms over which the spin lies, by the participation ratio of their spins' sizes. The pattern's standard deviation is that in field of all the ESR lines together, resolved splittings included, from the couplings of all the cell's In, Ga and H, taken as those isotopes, over all directions, at a g of 2 and in a much greater field. It isn't one line's width, and where one nucleus gives most of it, ESR may see separate lines. In, Ga and Zn count as bonded to O within 2.65, 2.35 and 2.5 Å, and to H within 2.45, 2.2 and 2.25, and H to O within 1.3. Sites with no such form, which can be most of them, give no value. Two sites that lead to one form count once, and a quantity is over those that have it in all its methods.", "film's_making": "The film is modelled by 8 cubic, periodic and stoichiometric cells of 180 atoms, with no surface and no hydrogen of their own. A learned potential cooled each from a melt, at 10 K/ps from 1,900 to 700 K, at no pressure. r²SCAN relaxed the cells to zero pressure, though a cube keeps a shear stress of about 1 GPa, and aged them: it put a vacancy (neutral, and +2) or a proton at each O, or a hydride beside each metal atom, relaxed, undid that and relaxed again, and kept any form that was over 0.04 eV lower with no O–O or metal–metal bond. A wider search can still find lower ones. A sputtered or ALD film isn't made so, and its structure may differ.", "known_errors": "Such a form is almost never the stable one, and many sites have none. Of about 2,100, 99% lay over the mean of the two neighbouring charges in HSE06, and a neutral H atom by 1.7 to 3.2 eV. In eight small radicals in r²SCAN, each element's largest principal values were on average within 3% of those of PySCF with all electrons. In another, whose spin lies in a p orbital of O, r²SCAN's isotropic part there was 50% too large, and HSE06's 4%. At a Zn with spin in its d shell, the core's term that is left out can exceed the isotropic coupling. In six defects' cells in r²SCAN, four k-points moved the largest isotropic coupling by at most 3%, though in three the gap closed, so a larger cell, which wasn't tried, might not hold the electron so. LAK's and HSE06's values are at r²SCAN's structure, and would differ at their own. No second code has repeated a film.", "lab_check": "Against the largest principal values at ten nuclei, of interstitial Zn in ZnSe, H in CaF₂, muonium in MgO and the radicals ZnH, GaO and InO, HSE06's median miss was 5%, with eight within 30%, which passes our bars of 15% and three quarters. r²SCAN's was 5%, and LAK's 6%. But the only Ga and In among them, in GaO and InO, were 46 and 68% too small in HSE06, 30 and 44% in r²SCAN, and 10 and 12% in LAK. We found no measured coupling of a vacancy, or in a film.", "summary_of": "Hyperfine couplings", "density_g/cm³": 6.51, "cells": 6, "the standard deviation of the whole ESR pattern at charge +1, in mT": {"values": 16, "how_many_of_those_are_of_a_form_that": {"is shallow in r²SCAN, and may ionise in a larger cell": 10, "lies over another that a wider search found at its site": 2}, "mean": {"r²SCAN": 151.9, "LAK": 150.9, "HSE06": 162.5}, "standard_deviation": {"r²SCAN": 126.4, "LAK": 134.0, "HSE06": 141.9}, "least": {"r²SCAN": 61.4, "LAK": 56.6, "HSE06": 64.6}, "most": {"r²SCAN": 547.3, "LAK": 583.3, "HSE06": 610.6}}, "¹¹⁵In's isotropic coupling at the metal with the most spin at charge +1, in MHz": {"values": 6, "how_many_of_those_are_of_a_form_that": {"is shallow in r²SCAN, and may ionise in a larger cell": 6}, "mean": {"r²SCAN": 2433, "LAK": 2463, "HSE06": 2655}, "standard_deviation": {"r²SCAN": 1559, "LAK": 1712, "HSE06": 1768}, "least": {"r²SCAN": 959, "LAK": 881, "HSE06": 1012}, "most": {"r²SCAN": 5305, "LAK": 5667, "HSE06": 5926}}, "⁶⁹Ga's isotropic coupling at the metal with the most spin at charge +1, in MHz": {"values": 10, "how_many_of_those_are_of_a_form_that": {"is shallow in r²SCAN, and may ionise in a larger cell": 4, "lies over another that a wider search found at its site": 2}, "mean": {"r²SCAN": 1576, "LAK": 1669, "HSE06": 1609}, "standard_deviation": {"r²SCAN": 423, "LAK": 448, "HSE06": 448}, "least": {"r²SCAN": 991, "LAK": 1025, "HSE06": 977}, "most": {"r²SCAN": 2249, "LAK": 2392, "HSE06": 2331}}}